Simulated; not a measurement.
{"formula": "Bi3ScO6", "space_group": "R-3", "property": "band gap", "method": {"name": "HSE06, without phonons or spin–orbit coupling, but for the values that name the coupling", "program": "dft", "known_error": "In our tests on 56 compounds of Tl, Pb or Bi, HSE06 without spin–orbit coupling missed the measured gap by 0.5 eV on average, and was usually too wide."}, "notes": ["The change that spin–orbit coupling makes to the gap is from HSE06 made self-consistent with it.", "In our tests on 16 gaps under 4 eV, HSE06 with the coupling was 0.2 eV narrower than measured on average, and it can be 1 eV narrower in an ionic crystal.", "Coordinates of k are in the reciprocal axes of the conventional cell."], "values": {"band_gap_eV": 3.46, "gap_type": "indirect", "valence_top_at": "zone-boundary point k = (0.5, 0.5, 0)", "conduction_bottom_at": "zone-boundary point k = (0, 1, 0.5)", "least_direct_gap_eV": 3.62, "least_direct_gap_at": "zone-boundary point k = (0, 1, 0.5)", "band_gap_with_spin_orbit_eV": 3.22, "least_direct_gap_with_spin_orbit_eV": 3.33}, "structure": {"cell": {"a": 10.219, "c": 10.647}, "sites": [["Bi", "18f", 0.0488, 0.2577, 0.2023], ["Sc", "3a", 0, 0, 0], ["Sc", "3b", 0, 0, 0.5], ["O", "18f", 0.0213, 0.1723, 0.8767], ["O", "18f", 0.0533, 0.1965, 0.3928]], "relaxed_in": "r²SCAN", "starting_structure": "a calculated one from the Alexandria database"}, "ground_state": {"method": "r²SCAN", "program": "dft", "energy_above_hull_meV_per_atom": 59, "band_gap_eV": 2.8, "band_gap_with_spin_orbit_eV": 2.56, "magnetic_order": "none"}, "run_times": {"this_property": ["HSE06 single point with band energies, 2 runs (20 atoms): 24 s (3×3×3 k-mesh, bands at 2 k-points) and 44 s (54 k-points, bands at 1 k-point) on 16 vCPUs (AMD EPYC).", "HSE06+SOC single point with band energies (20 atoms, 3×3×3 k-mesh, bands at 2 k-points): 2.1 min on 32 vCPUs (AMD EPYC).", "Together these used 84 vCPU-minutes."]}}